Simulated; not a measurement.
{"formula": "TaNiIrAl", "space_group": "I-4m2", "property": "magnetic ground state among collinear orders", "method": {"name": "r²SCAN", "program": "dft", "known_error": "On metals of V to Ni other than oxides and halides in our tests, it told rightly whether a magnet has a net moment or is an antiferromagnet in 82 of 96, made strong magnets' net moments 14% too large on average, and gave moments to 13 of 22 that have no magnetic order. Its competing phases and elements may have used any of our builds. Put on one zero, their energies agreed within 0.13 meV per atom in nine of ten, but about one magnetic run in fifty ended in another state."}, "notes": ["The moments are spins alone, and a site's is that within a sphere whose radius is about 0.4 of its atom's shortest bond.", "The values with spin–orbit coupling rest on a further run, with no atom moved and the spins started along c. All the others leave it out.", "Moments that are too large can reverse the polarisation's sign, as they do in iron.", "In our tests r²SCAN made most magnetic metals' net moments too large, a few by over half. A weak moment can be several times too large, and even a large one may not be real."], "caution": "Some of these results are doubtful; see the notes after them.", "values": {"magnetic_order": "ferromagnetic", "kind_of_order_is_decided_in_this_method": true, "net_moment_μB_per_formula_unit": 1.01, "magnetisation_T": 0.21, "site_moments_μB": {"Ta": 0.14, "Ni": 0.66, "Ir": 0.15}, "spin_polarisation_at_fermi_level_percent": -59, "with_spin_orbit": {"sizes_of_spin_moments_μB": {"Ni": 0.66}, "net_spin_moment_μB_per_formula_unit": 1.0}, "without_it_on_the_same_k_points": {"sizes_of_spin_moments_μB": {"Ni": 0.66}, "net_spin_moment_μB_per_formula_unit": 1.01}, "list_of_orders": [{"order": "parallel spins", "energy_meV_per_magnetic_atom": 0}, {"order": "spins opposed in none of the Ni–Ni pairs at 4.08 Å, half at 4.48 Å and all at 6.85 Å", "energy_meV_per_magnetic_atom": 23}, {"order": "spins opposed in half of the Ni–Ni pairs at 4.08 Å, 1/4 at 4.48 Å and none at 6.85 Å", "energy_meV_per_magnetic_atom": 25}, {"order": "spins opposed in half of the Ni–Ni pairs at 4.08 Å, half at 4.48 Å and none at 6.85 Å", "energy_meV_per_magnetic_atom": 29}, {"order": "spins opposed in all of the Ni–Ni pairs at 4.08 Å, half at 4.48 Å and none at 6.85 Å", "energy_meV_per_magnetic_atom": 30}]}, "structure": {"cell": {"a": 4.079, "c": 6.854}, "sites": [["Ta", "2a", 0, 0, 0], ["Ni", "2c", 0, 0.5, 0.25], ["Ir", "2d", 0, 0.5, 0.75], ["Al", "2b", 0, 0, 0.5]], "relaxed_in": "r²SCAN", "starting_structure": "a calculated one from the Alexandria database"}, "ground_state": {"method": "r²SCAN", "program": "dft", "energy_above_hull_meV_per_atom": 55}, "notes_on_the_results": {"notes": ["By their coarse meshes of k-points, the list's energies can be several meV off.", "The polarisation is averaged over about 0.1 eV, and is negative since it favours the minority spin.", "This is the lowest state found from nine collinear starts. The list's distances and energies, per Ni, are from rougher runs with fewer k-points, on the structure relaxed from parallel spins. With the two compared states relaxed and with the full k-points, the best other state of short period (spins opposed in half of the pairs at 4.08 Å, half at 4.48 Å and all at 6.85 Å) lies 24 meV per Ni higher. An order that turns over less often, as with two layers up and two down, or unevenly, as with one spin in four, lies closer to parallel spins, at +23 meV per Ni in the rougher runs, but isn't counted as the best other state. The list leaves out further states, from +30 up."]}}